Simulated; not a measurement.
{"material": "Cmcm Hf₃AlN(001) on P6₃/mmc PtSn(10-10)", "family": "joints between two conductors", "design": {"substrate": "PtSn", "film": "Hf3AlN", "fit": 1}, "method": "One abrupt interface between two stoichiometric slabs in vacuum, at 0 K, with the film strained to the substrate. Indices are on the axes of each space group's standard setting. Each crystal was relaxed beforehand in r²SCAN+rVV10 in VASP. The learned potential PET-MAD ranked its faces and endings, and with D3 chose the arrangement, and but for magnetic metals and some other magnets set the film's thinning and inner displacements and each slab's far face, which DFT holds as they are. r²SCAN+rVV10 in our DFT code (PAW, 480 eV, dipole correction) relaxed up to 6 Å on each side of the interface, and the same atoms of each slab alone, for up to three pairs of endings. The values are those of the pair with the highest work of separation less the cost of its two cuts, which is the potential's less what the bare slabs gain in DFT.", "check_against_measurements": {"summary": "The works were compared with published values for 30 pairs. The 6 pairs of solid elements, whose values rest on estimated surface energies, were 0.27 J/m² off (root mean square), but the 24 of a metal on a carbide, nitride or boride, mostly measured as liquid drops and then raised by 28% (the median by which the solid metals' calculated surface energies exceed their liquids' measured surface tensions), were 1.3 J/m² too high on average, and their differences hardly beat predicting none (1.15 against 1.26 J/m²). The work functions of 41 faces, nearly all of elements, were 0.31 eV off, and 0.11 eV too low on average. Works between other compounds, and the distance, are unchecked. About a fifth of the library was added after this comparison: most of its magnets, ordered alloys and semimetals, every crystal of over 24 atoms, and those with Pr, Nd or a noble gas.", "properties": {"work of separation": {"bar": "missed, with an error in a change of 1.18 J/m², against a bar of 0.45 and 1.44 for predicting no change", "least_change_taken_as_resolved": "1.45 J/m²"}, "contact potential": {"bar": "missed, with an error in a change of 0.41 eV, against a bar of 0.30 and 0.82 for predicting no change", "least_change_taken_as_resolved": "0.45 eV"}}}, "warnings": ["Nothing tests how far the two crystals would react in time, or whether this interface could be grown. Other faces, endings or oxygen contents can give very different values."], "substrate": {"formula": "PtSn", "space_group": "P6_3/mmc", "lattice_lengths_A": [4.128, 4.128, 5.466], "face": "(10-10)", "cells_in_the_ending": 1, "outer_planes_before_relaxing": "Sn, Pt₂ at 1.2 Å, Sn at 2.4 Å", "on_the_relaxed_bare_face": "each element's outermost atom lies at a depth of 0.0 Å for Sn and 1.1 Å for Pt", "bare_work_function_eV": 4.52}, "film": {"formula": "Hf3AlN", "space_group": "Cmcm", "lattice_lengths_A": [3.295, 11.325, 8.834], "face": "(001)", "cells_in_the_ending": 1, "outer_planes_before_relaxing": "Hf, N at 0.4 Å, Hf at 0.7 Å, HfAl at 2.6 Å", "on_the_relaxed_bare_face": "each element's outermost atom lies at a depth of 0.0 Å for Hf, 0.2 Å for N and 2.5 Å for Al", "note": "The lattice lengths are the unstrained crystal's, and the bare levels the strained film's.", "bare_work_function_eV": 3.66}, "fit": "5 cells of Hf₃AlN(001) on 4 of PtSn(10-10), with [5-10] along [2-42-3], in 90.3 Å² and 139 atoms; the film is strained by +0.2% and −3.5% in the plane and +1.5% along its normal", "values": {"work_of_separation_J_per_m2": 2.68, "shortest_distance_across_A": 2.79, "contact_potential_eV": -0.85}, "standard_errors": {}, "definitions": {"work_of_separation_J_per_m2": "The energy to part the interface into two relaxed slabs, with the film still strained.", "shortest_distance_across_A": "The shortest distance between an atom of the substrate and one of the film.", "contact_potential_eV": "The film's work function less the substrate's, on the bare faces that join."}, "search": ["the learned potential PET-MAD, with D3's dispersion, relaxed 32 placings of 2 pairs of endings, and has a work of separation of 2.92 J/m² for this one", "PtSn ends, before relaxing and in one cell of its face, in Sn, Pt₂ at 1.2 Å, Sn at 2.4 Å", "Hf₃AlN ends, before relaxing and in one cell of its face, in Hf, N at 0.4 Å, Hf at 0.7 Å, HfAl at 2.6 Å"], "other_endings": ["in the same DFT with Hf₃AlN ending in HfAl, Hf at 1.8 Å, N at 2.2 Å, Hf at 2.6 Å, which ranks 0.14 J/m² behind: contact potential −0.47 eV and work of separation 2.54 J/m², with a bare work function of 4.05 eV for Hf₃AlN and Al–Pt nearest across (its joined cell's furthest atom, of Sn, moved 0.77 Å)"], "bonding": "shortest distance across 2.79 Å (Hf–Pt, the film's atom first); contacts within 1.17 times their covalent radii and 0.7 Å of both atoms' shortest: Hf–Pt 15.5 per nm² at 2.79–3.62 Å, Hf–Sn 14.4 per nm² at 2.84–3.47 Å", "structure": {"cell_A": [[8.256, 5.466, 0.0], [-8.256, 5.466, 0.0], [0.0, 0.0, 40.32]], "symbols": "Sn Pt Pt Sn Sn Pt Pt Sn Sn Pt Pt Sn Sn Pt Pt Sn Sn Pt Pt Sn Sn Pt Pt Sn Sn Pt Pt Sn Sn Pt Pt Sn Sn Pt Pt Sn Sn Pt Pt Sn Sn Pt Pt Sn Sn Pt Pt Sn Sn Pt Pt Sn Sn Pt Pt Sn Sn Pt Pt Sn Sn Pt Pt Sn Hf Al Hf N Hf Hf Al Hf N Hf Hf Al Hf N Hf Hf Al Hf N Hf Hf Al Hf N Hf Hf Al Hf N Hf Hf Al Hf N Hf Hf Al Hf N Hf Hf Al Hf N Hf Hf Al Hf N Hf Hf Al Hf N Hf Hf Al Hf N Hf Hf Al Hf N Hf Hf Al Hf N Hf Hf Al Hf N Hf", "substrate_atoms": 64, "positions_from_the_learned_potential_A": [[-4.13, 6.84, 7.11], [-2.07, 5.45, 8.17], [-2.07, 8.22, 8.16], [-0.0, 9.57, 9.3], [-2.06, 6.84, 10.5], [-4.13, 5.47, 11.68], [4.13, 2.73, 11.68], [6.19, 4.1, 12.85], [-4.13, 6.83, 14.04], [-2.07, 5.45, 15.22], [-2.07, 8.2, 15.21], [-0.0, 9.6, 16.35], [-2.08, 6.8, 17.55], [-4.17, 5.48, 18.81], [-4.15, 8.14, 18.69], [-2.06, 9.43, 19.7], [-0.0, 1.37, 7.11], [-6.2, 5.45, 8.17], [2.06, 2.76, 8.16], [4.13, 4.1, 9.3], [2.07, 1.37, 10.5], [8.25, 5.47, 11.68], [-0.0, 2.73, 11.68], [2.06, 4.1, 12.85], [0.0, 1.37, 14.04], [-6.19, 5.47, 15.22], [2.05, 2.73, 15.23], [4.13, 4.12, 16.37], [2.01, 1.36, 17.59], [8.24, 5.47, 18.77], [-0.04, 2.66, 19.01], [2.09, 4.09, 19.72], [-0.0, 6.84, 7.11], [2.06, 5.45, 8.17], [2.06, 8.22, 8.16], [-4.13, 4.1, 9.3], [2.07, 6.84, 10.5], [-0.0, 5.47, 11.68], [-0.0, 8.2, 11.68], [2.06, 9.57, 12.85], [0.0, 6.83, 14.04], [2.06, 5.46, 15.22], [2.07, 8.2, 15.23], [-4.14, 4.07, 16.44], [2.12, 6.82, 17.59], [0.03, 5.49, 18.79], [0.0, 8.14, 18.64], [2.02, 9.51, 19.72], [4.13, 6.84, 7.11], [6.19, 5.45, 8.17], [-2.07, 2.76, 8.16], [-0.0, 4.1, 9.3], [-2.06, 1.37, 10.5], [4.13, 5.47, 11.68], [-4.13, 2.73, 11.68], [-2.06, 4.1, 12.85], [4.13, 6.83, 14.04], [6.19, 5.47, 15.21], [-2.07, 2.73, 15.24], [0.0, 4.07, 16.44], [-2.06, 1.37, 17.6], [4.15, 5.47, 18.78], [4.17, 8.13, 18.98], [-2.06, 4.22, 19.65], [1.31, 6.4, 32.92], [2.96, 8.73, 33.21], [1.31, 9.95, 31.18], [-0.34, 0.45, 30.78], [2.96, 7.34, 30.45], [-5.29, 5.46, 28.58], [1.32, 8.65, 28.57], [2.96, 7.33, 26.7], [-0.34, 0.44, 26.35], [1.32, 9.95, 25.94], [1.31, 6.41, 24.13], [3.02, 8.67, 24.06], [1.25, 10.02, 22.45], [-0.37, 0.5, 22.07], [3.02, 7.27, 21.45], [4.61, 6.4, 32.92], [-1.99, 3.27, 33.21], [-3.64, 4.48, 31.18], [-5.29, 5.92, 30.78], [-1.99, 1.87, 30.45], [-1.99, 5.46, 28.58], [-3.64, 3.18, 28.57], [-1.99, 1.87, 26.7], [-5.29, 5.91, 26.35], [-3.63, 4.48, 25.97], [4.64, 6.48, 24.2], [-1.98, 3.29, 23.95], [-3.72, 4.53, 22.03], [-5.33, 6.02, 21.98], [-1.99, 1.69, 21.24], [-1.99, 6.4, 32.92], [-0.34, 8.73, 33.21], [6.26, 4.48, 31.18], [4.61, 5.92, 30.78], [-0.34, 7.34, 30.45], [7.92, 5.46, 28.58], [-1.99, 8.65, 28.57], [-0.34, 7.33, 26.7], [4.61, 5.91, 26.35], [6.27, 4.49, 25.97], [-1.99, 6.32, 24.08], [-0.36, 8.57, 24.14], [6.27, 4.55, 22.5], [4.64, 5.97, 22.06], [-0.31, 7.36, 21.38], [-0.34, 0.93, 32.92], [1.31, 3.27, 33.21], [-0.34, 4.48, 31.18], [-1.99, 5.92, 30.78], [1.31, 1.87, 30.45], [1.31, 5.46, 28.58], [-0.33, 3.18, 28.57], [1.31, 1.87, 26.7], [-1.99, 5.91, 26.35], [-0.35, 4.47, 25.98], [-0.36, 1.02, 24.2], [1.25, 3.23, 24.04], [-0.28, 4.53, 21.97], [-2.0, 6.07, 21.87], [1.25, 1.77, 21.42], [-5.3, 6.4, 32.92], [4.61, 3.27, 33.21], [2.96, 4.48, 31.18], [1.31, 5.92, 30.78], [-3.64, 7.34, 30.45], [4.62, 5.46, 28.58], [2.97, 3.18, 28.57], [-3.64, 7.33, 26.7], [1.31, 5.91, 26.35], [2.96, 4.48, 25.94], [-5.3, 6.43, 24.15], [4.64, 3.11, 24.14], [3.03, 4.55, 22.41], [1.34, 6.03, 21.96], [-3.68, 7.35, 21.4]], "relaxed_positions_A": [[-4.13, 6.84, 7.11], [-2.07, 5.45, 8.17], [-2.07, 8.22, 8.16], [-0.0, 9.57, 9.3], [-2.06, 6.84, 10.5], [-4.13, 5.47, 11.68], [4.13, 2.73, 11.68], [6.19, 4.1, 12.85], [-4.13, 6.83, 14.04], [-2.07, 5.46, 15.23], [-2.07, 8.2, 15.23], [0.0, 9.6, 16.39], [-2.08, 6.83, 17.6], [-4.17, 5.49, 18.77], [-4.16, 8.16, 18.78], [-2.06, 9.5, 19.78], [-0.0, 1.37, 7.11], [-6.2, 5.45, 8.17], [2.06, 2.76, 8.16], [4.13, 4.1, 9.3], [2.07, 1.37, 10.5], [8.25, 5.47, 11.68], [-0.0, 2.73, 11.68], [2.06, 4.1, 12.85], [0.0, 1.37, 14.04], [-6.18, 5.47, 15.23], [2.06, 2.73, 15.23], [4.12, 4.12, 16.4], [2.02, 1.39, 17.61], [8.26, 5.5, 18.75], [-0.06, 2.68, 19.08], [2.07, 4.14, 19.78], [-0.0, 6.84, 7.11], [2.06, 5.45, 8.17], [2.06, 8.22, 8.16], [-4.13, 4.1, 9.3], [2.07, 6.84, 10.5], [-0.0, 5.47, 11.68], [-0.0, 8.2, 11.68], [2.06, 9.57, 12.85], [0.0, 6.83, 14.04], [2.06, 5.47, 15.23], [2.07, 8.2, 15.23], [-4.13, 4.07, 16.45], [2.11, 6.85, 17.61], [0.02, 5.49, 18.78], [0.01, 8.16, 18.73], [2.03, 9.57, 19.79], [4.13, 6.84, 7.11], [6.19, 5.45, 8.17], [-2.07, 2.76, 8.16], [-0.0, 4.1, 9.3], [-2.06, 1.37, 10.5], [4.13, 5.47, 11.68], [-4.13, 2.73, 11.68], [-2.06, 4.1, 12.85], [4.13, 6.83, 14.04], [6.19, 5.48, 15.23], [-2.06, 2.73, 15.24], [0.0, 4.06, 16.46], [-2.07, 1.37, 17.63], [4.13, 5.5, 18.77], [4.18, 8.15, 19.03], [-2.07, 4.28, 19.74], [1.31, 6.38, 32.96], [2.96, 8.71, 33.26], [1.31, 9.93, 31.22], [-0.34, 0.43, 30.82], [2.97, 7.32, 30.49], [-5.29, 5.44, 28.62], [1.32, 8.63, 28.61], [2.96, 7.31, 26.74], [-0.34, 0.42, 26.39], [1.31, 9.93, 25.99], [1.32, 6.38, 24.16], [2.98, 8.64, 24.12], [1.24, 10.0, 22.49], [-0.35, 0.47, 22.06], [3.03, 7.24, 21.42], [4.61, 6.38, 32.96], [-1.99, 3.25, 33.26], [-3.64, 4.46, 31.22], [-5.29, 5.9, 30.82], [-1.99, 1.86, 30.49], [-1.99, 5.44, 28.62], [-3.63, 3.16, 28.61], [-1.99, 1.85, 26.74], [-5.29, 5.89, 26.39], [-3.64, 4.46, 26.0], [4.63, 6.47, 24.22], [-1.98, 3.25, 24.01], [-3.72, 4.52, 22.15], [-5.31, 6.01, 21.99], [-1.98, 1.69, 21.3], [-1.99, 6.38, 32.96], [-0.34, 8.71, 33.26], [6.27, 4.46, 31.22], [4.62, 5.9, 30.82], [-0.34, 7.32, 30.49], [7.92, 5.44, 28.62], [-1.98, 8.63, 28.61], [-0.34, 7.31, 26.74], [4.62, 5.89, 26.39], [6.27, 4.47, 26.0], [-1.99, 6.32, 24.12], [-0.35, 8.55, 24.19], [6.28, 4.55, 22.57], [4.64, 5.94, 22.05], [-0.3, 7.37, 21.39], [-0.34, 0.92, 32.96], [1.31, 3.25, 33.26], [-0.34, 4.46, 31.22], [-1.99, 5.9, 30.82], [1.32, 1.86, 30.49], [1.32, 5.44, 28.62], [-0.33, 3.16, 28.61], [1.31, 1.85, 26.74], [-1.99, 5.89, 26.39], [-0.34, 4.46, 26.01], [-0.35, 1.01, 24.22], [1.28, 3.2, 24.09], [-0.27, 4.53, 22.06], [-1.99, 6.09, 21.9], [1.25, 1.75, 21.41], [-5.29, 6.38, 32.96], [4.61, 3.25, 33.26], [2.97, 4.46, 31.22], [1.32, 5.9, 30.82], [-3.64, 7.32, 30.49], [4.62, 5.44, 28.62], [2.97, 3.16, 28.61], [-3.64, 7.31, 26.74], [1.31, 5.89, 26.39], [2.97, 4.46, 25.99], [-5.31, 6.4, 24.18], [4.63, 3.09, 24.18], [3.05, 4.53, 22.45], [1.33, 6.03, 21.96], [-3.68, 7.35, 21.4]], "largest_force_eV_per_A": 0.03}, "run_times": ["structure search with the learned potential PET-MAD and D3 (139 atoms): 246 s on 16 vCPUs (AMD EPYC).", "r²SCAN+rVV10 relaxation of a slab in our DFT code, 5 runs (64 to 139 atoms): 65 to 717 s each on 16 vCPUs (Intel Xeon).", "r²SCAN+rVV10 single point of a slab in our DFT code, 5 runs (64 to 139 atoms): 143 to 706 s each on 16 vCPUs (Intel Xeon)."]}